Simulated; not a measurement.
{"step": "Si–O + H₂ → Si–H + H–O", "site": "one of the stack's own Si–O bonds", "place": "1.7 Å into the amorphous SiO₂ from interface 1, the Si face, (0001), of 4H-SiC under SiO₂", "stack": "SiO₂ on the polar faces of 4H-SiC", "series": ["the reactions of one bond (at Si215–O253, one of the stack's own Si–O bonds) in a stack of SiO₂ on the polar faces of 4H-SiC, by the reagent", "the step X–Y + H₂ → X–H + H–Y (X and Y are the bond's own atoms), at the bonds of one interface in a stack of SiO₂ on the polar faces of 4H-SiC, at interface 1, the Si face, (0001), of 4H-SiC under SiO₂"], "model": "The clean cell has 282 atoms and is 11.1 × 11.1 Å in the plane. It repeats 15 Å of 4H-SiC and 11 Å of amorphous SiO₂, with no vacuum. In the plane the 4H-SiC has r²SCAN's lattice constant (a = 3.078 Å). The film is one small, fully bonded network of about 2.2 g/cm³, which stands in for the glass. Interface 1 has 11 Si–O bonds to the film, with one C adatom on three Si. Interface 2 has eight C–Si and three C–O bonds to the film. The cell is one of 48 networks that were annealed by switching bonds under a model of springs, with eight H atoms on chosen sorts of site. The learned potential PET-MAD relaxed the lowest, and r²SCAN chose among eight for a low energy, a clean gap, a small field in the channel and a usual density. The cell was aged until 47 anneals and pushes with PET-MAD proposed nothing that r²SCAN put 0.01 eV lower. r²SCAN then relaxed its atoms and its period. A real interface has many local structures, and this is only one.", "method": "Plane-wave PAW DFT in our DFT code, with waves that fade out about a cutoff of 510 eV and end at 561, the one k-point (¼, ¼, ¼) and 0.01 eV of Gaussian smearing. A model of springs sketched routes for this step, with its possible partners and the sides from which they meet. A learned potential followed those, and proposed 3 routes. The meta-GGA r²SCAN took a single point at each one's top, and relaxed the ends of each, with all atoms free in a fixed lattice. It ran a climbing-image nudged elastic band of five inner images on 2 of them, and the one with about the lowest top is given, with a preference for the named bonds and for low ends. The screened hybrid HSE06 then relaxed that route's ends and band again. The values in the double range-separated hybrid HISS are single points on HSE06's structures. The values in r²SCAN+rVV10 and the GGA RPBE are single points on r²SCAN's structures. The periodic images of each stage's fitted dipole are removed by this study's own model of layered dielectrics. Every functional's start, top and end were solved with a search for lower electronic states. This is one step at one site of one model, and another mechanism can be lower. The energies have no vibrations, tunnelling or temperature.", "known_errors": "Against 10 measured activation energies of H₂'s reaction with dangling bonds and of the H's loss, with zero-point terms, HSE06 was 0.35 eV off on average (16% of their size). That missed our marks, but beat predicting no change between like cases. The others' mean misses were: HISS 0.36 eV (17%), r²SCAN 0.39 eV (18%). At the Si and Ge of a channel, its barriers counted from H₂ in the gas were on average 0.33 eV too low (21%), and its energies to free an H atom 0.48 eV too high (18%). Some of the measured barriers count from H₂ dissolved in the oxide, which could move that first error by 0.1 eV (6%) either way. Those are all in Si, SiGe, SiC or SiO₂, and no other material's, passivant's or step's energy was checked. In 162 cases drawn at random, a wider search from another seed found a top over 0.1 eV lower in r²SCAN for 11, by up to 1.05 eV (65% of its barrier). In 124 cases, VASP's r²SCAN barrier on the same structures differed by 0.01 eV on average (0.9%).", "conventions": "The reaction energy is the end's less the start's. Each is this route's own local minimum, with the reactants or the products side by side, and their lowest form can lie well under it. Atoms keep their numbers in the clean stack, but for added ones and the site's own H, which follow those, and z runs across the layers. Each near atom is given in one periodic image, so a bond may cross the cell's edge. An IAO charge is an atom's charge in our DFT code's intrinsic atomic orbitals.", "bonds_in_HSE06": {"broken": ["Si215–O253", "H283–H284"], "formed": ["Si215–H283", "O253–H284"]}, "barrier_eV": {"HSE06": 2.98, "HISS": 3.24, "r²SCAN": 3.03, "r²SCAN+rVV10": 3.02, "RPBE": 2.7}, "reverse_barrier_eV": {"HSE06": 1.21, "HISS": 1.35, "r²SCAN": 1.14, "r²SCAN+rVV10": 1.11, "RPBE": 1.03}, "reaction_energy_eV": {"HSE06": 1.77, "HISS": 1.89, "r²SCAN": 1.9, "r²SCAN+rVV10": 1.91, "RPBE": 1.67}, "eV over the neutral site alone and H₂ in the gas": {"start": {"HSE06": 0.73, "HISS": 0.64, "r²SCAN": 0.66, "r²SCAN+rVV10": 0.57, "RPBE": 1.11}, "top": {"HSE06": 3.7, "HISS": 3.88, "r²SCAN": 3.7, "r²SCAN+rVV10": 3.59, "RPBE": 3.81}, "end": {"HSE06": 2.49, "HISS": 2.54, "r²SCAN": 2.56, "r²SCAN+rVV10": 2.48, "RPBE": 2.78}}, "agreement_of_the_functionals": {"spread_of_the_barrier": "0.54 eV, or 18% of HSE06's barrier", "all_give_the_reaction_energy_one_sign": true}, "paths": {"HSE06": {"distance_along_it_angstrom": [0.0, 1.08, 2.16, 3.91, 6.5, 8.95, 11.04], "uncorrected_energy_eV": [0.0, 0.06, 0.0, 0.33, 2.98, 2.37, 1.77], "lengths_angstrom": {"Si215–O253": [1.6, 1.6, 1.6, 1.6, 1.8, 2.16, 2.65], "Si215–H283": [3.18, 3.75, 3.19, 2.71, 1.58, 1.47, 1.45], "O253–H284": [4.41, 4.24, 4.41, 3.28, 1.08, 0.98, 0.97], "H283–H284": [0.74, 0.73, 0.74, 0.73, 1.25, 3.38, 3.77]}}, "r²SCAN": {"distance_along_it_angstrom": [0.0, 1.35, 2.25, 4.23, 6.63, 8.91, 11.24], "uncorrected_energy_eV": [0.0, 0.08, 0.07, 0.41, 3.04, 2.56, 1.9], "lengths_angstrom": {"Si215–O253": [1.6, 1.6, 1.6, 1.61, 1.8, 2.06, 2.63], "Si215–H283": [3.16, 3.8, 3.58, 2.71, 1.58, 1.47, 1.45], "O253–H284": [4.37, 4.29, 4.03, 3.1, 1.08, 0.99, 0.97], "H283–H284": [0.73, 0.73, 0.73, 0.73, 1.28, 3.26, 3.77]}}}, "hydrogen's_vibrations_in_r²SCAN": {"moving_atoms_with_all_others_held": ["H283", "H284"], "harmonic_modes_per_cm": {"start": [294, 414, 476, 603, 843, 4501], "top": ["497i", 798, 1241, 1279, 1814, 2275], "end": [490, 919, 1005, 1101, 2376, 3479], "H₂ in the gas": [4437]}, "zero_point_energy_to_add_eV": {"barrier": {"H": 0.017, "D": 0.012}, "top_over_H₂_in_the_gas": {"H": 0.18, "D": 0.13}, "reverse_barrier": {"H": -0.122, "D": -0.086}, "reaction_energy": {"H": 0.139, "D": 0.098}}}, "rates": {"about": "Estimates as (kT/h) exp(−barrier/kT), with any zero-point term above, and with no entropy or tunnelling. They are for atoms that already lie as at that end, so the supply of a reactant isn't in them. A barrier under 0.15 eV has none, nor has a path with no top between its ends, or an end that is held or that lies over a dip. The isotope ratio is from the harmonic partition functions of the modes above. An error of 0.1 eV is a factor of 18 at 125 °C, and of 6 at 400 °C.", "forward at 125 °C": {"log10_per_second": {"HSE06": -25.0, "HISS": -28.3, "r²SCAN": -25.7, "r²SCAN+rVV10": -25.5, "RPBE": -21.5}, "spread_in_decades": 6.8, "rate_over_that_with_D_for_every_moving_H": 1.5}, "forward at 400 °C": {"log10_per_second": {"HSE06": -9.3, "HISS": -11.2, "r²SCAN": -9.7, "r²SCAN+rVV10": -9.6, "RPBE": -7.2}, "spread_in_decades": 4.0, "rate_over_that_with_D_for_every_moving_H": 1.8}, "reverse at 125 °C": {"log10_per_second": {"HSE06": -0.9, "HISS": -2.6, "r²SCAN": 0.0, "r²SCAN+rVV10": 0.4, "RPBE": 1.4}, "spread_in_decades": 4.0, "rate_over_that_with_D_for_every_moving_H": 3.3}, "reverse at 400 °C": {"log10_per_second": {"HSE06": 5.0, "HISS": 4.0, "r²SCAN": 5.5, "r²SCAN+rVV10": 5.7, "RPBE": 6.3}, "spread_in_decades": 2.3, "rate_over_that_with_D_for_every_moving_H": 2.3}}, "electrons_in_HSE06": {"gap of 4H-SiC, eV": 3.13, "start": {"iao_charges": {"H283": -0.03, "H284": 0.03, "Si215": 1.83, "O253": -0.91}}, "top": {"iao_charges": {"H283": -0.26, "H284": 0.36, "Si215": 1.63, "O253": -0.78}, "localised orbitals over the valence edge of 4H-SiC": [{"eV": -0.64, "spin": "both", "filling": 1.0, "largest_shares": {"H283": 0.3, "O278": 0.13, "O250": 0.12, "O253": 0.06}}]}, "end": {"iao_charges": {"H283": -0.2, "H284": 0.39, "Si215": 1.54, "O253": -0.83}}}, "ends_in_HSE06": {"start": [{"atom": "H283", "bonds_angstrom": {"H284": 0.736}}, {"atom": "H284", "bonds_angstrom": {"H283": 0.736}}, {"atom": "Si215", "bonds_angstrom": {"O253": 1.6, "O278": 1.611, "O250": 1.623, "O232": 1.625}, "bond_angles_degrees": [105.8, 107.9, 108.1, 111.2, 111.5, 112.4]}, {"atom": "O253", "bonds_angstrom": {"Si215": 1.6, "Si169": 1.619}, "bond_angles_degrees": [168.2]}], "end": [{"atom": "H283", "bonds_angstrom": {"Si215": 1.449}}, {"atom": "H284", "bonds_angstrom": {"O253": 0.968}}, {"atom": "Si215", "bonds_angstrom": {"H283": 1.449, "O278": 1.62, "O232": 1.637, "O250": 1.654}, "bond_angles_degrees": [101.4, 104.9, 107.2, 111.6, 113.5, 116.8]}, {"atom": "O253", "bonds_angstrom": {"H284": 0.968, "Si169": 1.62}, "bond_angles_degrees": [117.5]}]}, "near_atoms_in_HSE06_angstrom": {"start": {"H284": [1.98, -0.3, 2.59], "O253": [-1.14, 0.46, -0.44], "H283": [1.34, -0.37, 2.95], "Si215": [-1.02, 0.75, 1.13], "O234": [1.94, -0.63, -0.46], "Si169": [-1.05, 0.42, -2.05], "O222": [0.2, -2.57, -0.45], "O250": [-0.81, -0.69, 1.84], "O278": [0.23, 1.74, 1.36], "C164": [0.22, -0.82, -2.69], "O232": [-2.35, 1.5, 1.7], "O229": [2.0, -2.28, 1.62], "C157": [-0.61, 2.17, -2.64], "O190": [2.82, 1.69, 1.97], "Si200": [1.37, 2.23, 2.39], "H191": [3.18, 1.88, 1.09], "Si218": [-1.25, -2.04, 2.62], "C162": [-2.78, -0.12, -2.61], "O241": [-3.48, -2.17, -0.37], "O227": [0.96, 1.66, 3.85], "O245": [-0.02, -3.0, 3.01], "Si207": [1.59, -3.12, 2.92], "Si199": [-2.69, 2.22, 3.11], "O272": [-2.26, 1.15, 4.23], "O254": [-1.95, -1.56, 3.99], "O268": [2.24, -2.49, 4.25], "Si197": [-2.74, -0.33, 4.65], "Si192": [1.46, 1.21, 5.31], "O221": [4.36, -1.06, 3.65], "O265": [2.42, -0.1, 5.29], "Si202": [3.27, -1.39, 4.8], "O240": [0.13, 0.96, 6.22]}, "top, those over 0.1 Å from the start": {"H284": [0.0, 0.0, 0.0], "O253": [-0.92, 0.4, -0.41], "H283": [0.45, -0.01, 1.16], "Si215": [-0.93, 0.74, 1.36], "O250": [-1.41, -0.7, 2.02], "O278": [-0.02, 2.12, 1.55], "O229": [1.93, -2.14, 1.68], "O190": [2.63, 1.55, 1.79], "H191": [3.07, 1.85, 0.98], "Si218": [-1.46, -2.11, 2.76], "O227": [1.01, 1.5, 3.79], "Si207": [1.51, -3.03, 2.96], "O272": [-2.27, 1.05, 4.16], "O254": [-2.09, -1.75, 4.2], "O268": [2.13, -2.37, 4.28], "O265": [2.49, -0.04, 5.37]}, "end, those over 0.1 Å from the start": {"H284": [-0.95, -0.41, -0.02], "O253": [-1.02, 0.44, -0.49], "H283": [-0.64, 0.74, 3.56], "Si215": [-0.88, 0.84, 2.13], "O250": [-0.83, -0.75, 1.68], "O278": [0.27, 1.81, 1.52], "O232": [-2.37, 1.51, 2.0], "O229": [1.87, -2.12, 1.68], "O190": [2.93, 1.82, 1.78], "Si200": [1.55, 2.32, 2.38], "H191": [3.23, 1.94, 0.87], "O227": [1.37, 1.63, 3.82], "O245": [-0.11, -2.96, 3.08], "Si207": [1.5, -3.0, 2.98], "Si199": [-2.92, 2.31, 3.31], "O272": [-2.71, 1.32, 4.57], "O254": [-2.04, -1.34, 3.86], "O268": [2.1, -2.31, 4.3], "Si197": [-2.89, -0.27, 4.72], "Si192": [1.55, 1.25, 5.36], "O265": [2.55, -0.01, 5.44], "O240": [0.13, 0.96, 6.11]}}, "other_routes_in_r²SCAN": ["Its top lies 0.66 eV under the given one's, and in it Si215–O253 doesn't change as named."], "run_times": ["r²SCAN relaxation in our DFT code (282 atoms): 48 s on 16 vCPUs (AMD EPYC).", "r²SCAN single point with a search for lower states in our DFT code, 4 runs (282 to 284 atoms): 100 to 272 s each on 16 vCPUs (AMD EPYC, AMD EPYC 9755, Intel Xeon).", "sketches of the reaction's routes from a model of springs: 6 s on 2 vCPUs (AMD EPYC).", "searches for saddles and their ends with a learned potential, and not DFT (284 atoms): 104 s on one shared H100.", "r²SCAN single point in our DFT code, 3 runs (284 atoms): 41 to 52 s each on 16 vCPUs (AMD EPYC, Intel Xeon).", "r²SCAN relaxation of a reaction's end in our DFT code, 6 runs (284 atoms): 84 to 166 s each on 16 vCPUs (AMD EPYC, AMD EPYC 9755, Intel Xeon).", "r²SCAN elastic band in our DFT code, 2 runs (284 atoms): 1,547 to 2,194 s each on 16 vCPUs (Intel Xeon).", "HSE06 relaxation in our DFT code (282 atoms): 221 s on 16 vCPUs (AMD EPYC).", "HSE06 single point with a search for lower states in our DFT code (282 atoms): 29 s on one H200.", "HSE06 relaxation of a reaction's end in our DFT code, 2 runs (284 atoms): 372 to 594 s each on 16 vCPUs (Intel Xeon).", "HSE06 elastic band in our DFT code (284 atoms): 3,808 s on 32 vCPUs (Intel Xeon).", "HSE06 single point with a search for lower states in our DFT code, 3 runs (284 atoms): 644 to 883 s each on 32 vCPUs (AMD EPYC).", "HISS single point with a search for lower states in our DFT code, 2 runs (284 atoms): 941 to 998 s each on 32 vCPUs (Intel Xeon).", "HISS single point with a search for lower states in our DFT code (282 atoms): 53 s on one H200.", "HISS single point with a search for lower states in our DFT code (284 atoms): 47 s on one H100.", "RPBE single point with a search for lower states in our DFT code, 4 runs (282 to 284 atoms): 86 to 271 s each on 16 vCPUs (AMD EPYC, Intel Xeon).", "r²SCAN+rVV10 single point with a search for lower states in our DFT code, 4 runs (282 to 284 atoms): 80 to 156 s each on 16 vCPUs (AMD EPYC, Intel Xeon).", "r²SCAN displacements of hydrogen in our DFT code, 3 runs (284 atoms): 327 to 610 s each on 16 vCPUs (Intel Xeon)."]}